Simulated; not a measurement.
{"formula": "AgIn5Ga2", "space_group": "Cmcm", "property": "relaxed structure and formation energy", "method": {"name": "r²SCAN", "program": "dft", "known_error": "On alloys and other crystals with few anions or none in our tests, it missed measured formation enthalpies by 0.05 eV per atom and volumes by 1.5% on average. Its competing phases and elements may have used any of our builds. Put on one zero, their energies agreed within 0.13 meV per atom in nine of ten, but about one magnetic run in fifty ended in another state."}, "notes": ["DFT took every step of the relaxation. No distortion of lower symmetry was looked for, except any that an order of spins or orbitals brings, so the crystal may be unstable against one.", "The hull is built from a list of measured and predicted phases of these elements, in the same method. Most of those were relaxed by a learned potential and then loosely by DFT, which in a few left the potential's cell as it was.", "In our tests the cohesive energies of 22 transition metals missed by 0.4 eV per atom on average, and a compound carries its elements' errors in proportion.", "The states at the Fermi level are averaged over about 0.1 eV.", "A label such as In1 counts that element's sites, in the structure's order.", "The formation energy is relative to fcc Ag, tetragonal In and α-Ga.", "Our list of phases has no other structure of this formula, so none was compared."], "caution": "Some of these results are doubtful; see the notes after them.", "structure": {"cell": {"a": 3.379, "b": 12.688, "c": 17.452}, "sites": [["Ag", "4c", 0, 0.1093, 0.25], ["In", "4c", 0, 0.4265, 0.25], ["In", "8f", 0, 0.0963, 0.0836], ["In", "8f", 0, 0.3777, 0.0669], ["Ga", "8f", 0, 0.2478, 0.6719]], "relaxed_in": "r²SCAN", "before_relaxation": {"source": "a calculated one from the Alexandria database", "space_group": "Cmcm", "cell": {"a": 3.222, "b": 12.144, "c": 19.716}, "sites": [["Ag", "4c", 0, 0.1433, 0.25], ["In", "4c", 0, 0.437, 0.25], ["In", "8f", 0, 0.0674, 0.1028], ["In", "8f", 0, 0.3523, 0.038], ["Ga", "8f", 0, 0.2248, 0.6622]]}}, "values": {"formation_energy_eV_per_atom": 0.054, "energy_above_hull_meV_per_atom": 79, "cohesive_energy_eV_per_atom": 2.51, "band_gap_eV": 0.0, "states_at_fermi_level_per_eV_per_atom": 0.4, "unenhanced_sommerfeld_coefficient_mJ_per_K2_per_mol_of_atoms": 0.94, "density_g_per_cm3": 7.29, "volume_Å3_per_atom": 23.38, "magnetic_order": "none", "dimensions_of_bonding": 3, "is_polar": false, "nearest_neighbours_Å": {"Ga–Ga": 2.72, "Ag–Ga": 2.83, "Ag–In": 2.87, "In–Ga": 2.96}, "neighbours": {"Ag": "4 Ga at 2.83 Å, 4 In (2 at 2.87 and 2 at 2.91 Å) and 2 Ag at 3.38 Å", "In1": "2 Ag at 2.87 Å, 4 Ga at 3.10 Å and 4 In (2 at 3.26 and 2 at 3.38 Å)", "In2": "1 Ag at 2.91 Å, 2 Ga at 3.02 Å and 7 In at 3.14 to 3.58 Å", "In3": "2 Ga at 2.96 Å and 8 In at 3.14 to 3.58 Å", "Ga": "1 Ga at 2.72 Å, 2 Ag at 2.83 Å and 6 In (2 at 2.96, 2 at 3.02 and 2 at 3.10 Å)"}, "lowest_mixture_of_other_formulas": [{"formula": "Ag3In8Ga", "space_group": "Pm-3m", "share_of_atoms": 0.5, "formation_energy_eV_per_atom": -0.05, "structure_is_from": "Alexandria"}, {"formula": "In", "share_of_atoms": 0.292}, {"formula": "Ga", "share_of_atoms": 0.208}], "energy_above_that_mixture_meV_per_atom": 79}, "notes_on_the_results": {"notes": ["The crystal's relaxation moved far from the starting structure.", "Started from a learned potential's guess instead, DFT relaxes the crystal into another form, which isn't clearly lower.", "No moments survive from a start with parallel spins."]}, "run_times": {"relaxation_and_ground_state": ["The learned potential PET-MAD, first guess at the structure, which DFT may not use (16 atoms): 19 s on 4 vCPUs (AMD EPYC).", "r²SCAN single point, 4 runs (16 atoms): from 24 s (40 k-points, spin-polarised) to 54 s (90 k-points, light settings) on 4 vCPUs (Intel Xeon), summing to 2.6 min.", "r²SCAN single point, 4 runs (16 atoms): from 9 s (90 k-points, spin-polarised, light settings) to 18 s (324 k-points) on 16 vCPUs (AMD EPYC), summing to 53 s.", "r²SCAN relaxation, 7 runs (16 atoms): from 6 s (48 k-points, 2 steps) to 47 s (324 k-points, 6 steps) on 16 vCPUs (AMD EPYC), summing to 3.4 min.", "r²SCAN single point with band energies (16 atoms, 160 k-points, bands at 130 k-points): 26 s on 16 vCPUs (AMD EPYC).", "Together these used 87 vCPU-minutes."]}}